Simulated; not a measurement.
{"formula": "KMnIrO6", "space_group": "P312", "property": "relaxed structure and formation energy", "method": {"name": "r²SCAN", "program": "Our DFT code, and our DFT code for spin–orbit coupling, in r²SCAN's locally collinear form", "known_error": "On oxides and halides in our tests, it missed measured formation enthalpies by 0.07 eV per atom and volumes by 1% on average. Its competing phases and elements may have used any of our builds. Put on one zero, their energies agreed within 0.13 meV per atom in nine of ten, but about one magnetic run in fifty ended in another state."}, "notes": ["A learned potential took the relaxation's first steps, and DFT finished it. No distortion of lower symmetry was looked for, except any that an order of spins or orbitals brings, so the crystal may be unstable against one.", "The values with spin–orbit coupling rest on a further run, with no atom moved and the spins started along c. All the others leave it out. In our tests on six compounds, our DFT code and VASP differed by 0.01 eV per atom on average in the coupling's effect on the formation energy.", "The hull is built from a list of measured and predicted phases of these elements, in the same method. Most of those were relaxed by a learned potential and then loosely by DFT, which in a few left the potential's cell as it was.", "In our tests the cohesive energies of 22 transition metals missed by 0.4 eV per atom on average, and a compound carries its elements' errors in proportion.", "Our list of phases has no other structure of this formula, so none was compared.", "Its two gaps alone don't show whether spin–orbit coupling has inverted the bands.", "Without a U, r²SCAN can turn an insulating oxide or halide with moments into a metal.", "The magnetic orders were compared without spin–orbit coupling, which is strong on Ir, and can change which is lowest.", "r²SCAN can give a metal moments that are too large, or that the real one lacks, and can choose the wrong order."], "caution": "Some of these results are doubtful; see the notes after them.", "values": {"formation_energy_eV_per_atom": -1.3, "energy_above_hull_meV_per_atom": 75, "cohesive_energy_eV_per_atom": 4.44, "band_gap_eV": 0.0, "states_at_fermi_level_per_eV_per_atom": 0.23, "unenhanced_sommerfeld_coefficient_mJ_per_K2_per_mol_of_atoms": 0.55, "density_g_per_cm3": 4.84, "volume_Å3_per_atom": 14.58, "magnetic_order": "antiferromagnetic", "kind_of_order_is_decided_in_this_method": false, "net_moment_μB_per_formula_unit": 0.0, "formation_energy_with_spin_orbit_eV_per_atom": -1.311, "band_gap_with_spin_orbit_eV": 0.05, "dimensions_of_bonding": 3, "is_polar": false, "nearest_neighbours_Å": {"Mn–O": 1.87, "Ir–O": 1.89, "K–O": 2.74}, "neighbours": {"K": "6 O at 2.74 Å [KO₆ octahedron, angles 76 to 104°]", "Mn": "6 O at 1.87 Å [MnO₆ octahedron, angles 79 to 99°]", "Ir": "6 O at 1.89 Å [IrO₆ octahedron, angles 78 to 99°]", "O": "1 Mn at 1.87 Å, 1 Ir at 1.89 Å (Mn–O–Ir 102°) and 1 K at 2.74 Å"}, "shortest_distances_of_other_pairs_Å": {"Mn–Ir": 2.92}, "lowest_mixture_of_other_formulas": [{"formula": "K2Ir3O9", "space_group": "I23", "share_of_atoms": 0.518, "formation_energy_eV_per_atom": -1.105, "structure_is_by_analogy": true}, {"formula": "KMn8O16", "space_group": "P-1", "share_of_atoms": 0.295, "formation_energy_eV_per_atom": -2.074, "structure_is_from": "the Materials Project"}, {"formula": "K3Mn2O8", "space_group": "R-3m", "share_of_atoms": 0.109, "formation_energy_eV_per_atom": -1.727, "structure_is_from": "the Materials Project"}, {"formula": "O2", "space_group": "C2/m", "share_of_atoms": 0.077, "formation_energy_eV_per_atom": -0.028, "structure_is_from": "the Materials Project"}], "energy_above_that_mixture_meV_per_atom": 75}, "structure": {"cell": {"a": 5.054, "c": 5.931}, "sites": [["K", "1a", 0, 0, 0], ["Mn", "1d", "1/3", "2/3", 0.5], ["Ir", "1f", "2/3", "1/3", 0.5], ["O", "6l", 0.0035, 0.3881, 0.6758]], "relaxed_in": "r²SCAN", "before_relaxation": {"source": "a calculated one from the Alexandria database", "space_group": "P312", "cell": {"a": 5.152, "c": 6.025}, "sites": [["K", "1a", 0, 0, 0], ["Mn", "1d", "1/3", "2/3", 0.5], ["Ir", "1f", "2/3", "1/3", 0.5], ["O", "6l", 0.0003, 0.386, 0.6769]]}}, "notes_on_the_results": {"notes": ["The states at the Fermi level are averaged over about 0.1 eV. Its bands overlap so little that this average may be what gives it most of them, so they and the Sommerfeld coefficient are only rough.", "Through its 6 O, Mn shares edges with 3 Ir. Through its 6 O, Ir shares edges with 3 Mn. That count leaves out K.", "The formation energy is relative to bcc K, antiferromagnetic δ-Mn (lower in r²SCAN than its usual form), fcc Ir and O₂ molecules.", "The magnetic order is undecided, since the lowest states are too close to rank with confidence.", "Any gap is under 0.05 eV, as the valence and conduction bands touch or nearly do.", "The run with the coupling has a gap of 0.05 eV, and the ground state has none without it, where one under 0.05 eV counts as none.", "With spin–orbit coupling, Ir's spin density can point many ways within each atom, and r²SCAN has no unique form for that. The run with it takes the locally collinear form, which follows the spin's direction at each point. The gap and Ir's spin can depend strongly on that choice, and on the code. The projected form, which is our DFT code's default and takes only the spin along one axis, tends to give narrower gaps, and the multicollinear form wider ones. None is known to be the most accurate. We haven't tested this form's energies or densities of states against another code."]}, "run_times": {"relaxation_and_ground_state": ["The learned potential PET-OMat, first guess at the structure, which DFT may not use (9 atoms): 12 s on 4 vCPUs (AMD EPYC).", "Our DFT code, r²SCAN single point, 11 runs: from 21 s (9 atoms, 81 k-points, spin-polarised) to 41 s (18 atoms, 96 k-points, spin-polarised, light settings) on 4 vCPUs (Intel Xeon), summing to 5.9 min.", "Our DFT code, r²SCAN single point, 13 runs (spin-polarised): from 7 s (18 atoms, 108 k-points, light settings) to 35 s (18 atoms, 500 k-points) on 16 vCPUs (Intel Xeon), summing to 3.4 min.", "Our DFT code, r²SCAN relaxation, 4 runs (spin-polarised): from 27 s (9 atoms, 448 k-points, 7 steps) to 93 s (18 atoms, 360 k-points, 6 steps) on 16 vCPUs (Intel Xeon), summing to 3.9 min.", "Our DFT code, r²SCAN single point with band energies, 2 runs (18 atoms, 500 k-points, spin-polarised): 24 s (bands at 24 k-points) and 60 s (bands at 126 k-points) on 16 vCPUs (Intel Xeon).", "Our DFT code, r²SCAN single point with band energies (18 atoms, 108 k-points, bands at 7 k-points, with the density of states on a finer mesh, spin-polarised): 33 s on 16 vCPUs (Intel Xeon).", "Our DFT code, r²SCAN+SOC single point with band energies (18 atoms, 108 k-points, bands at 7 k-points, with a search for the band edges over many further k-points, with the density of states on a finer mesh): 2.0 min on 16 vCPUs (Intel Xeon).", "Together these used 3.4 vCPU-hours."]}}